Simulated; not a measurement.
{"formula": "NaAg2ThCl8", "space_group": "P2/m", "property": "relaxed structure and formation energy", "method": {"name": "r²SCAN+rVV10", "program": "our DFT code", "known_error": "On compounds with a large volume per atom in our tests, it missed measured formation enthalpies by 0.06 eV per atom and volumes by 1.7% on average. Its competing phases and elements may have used any of our builds. Put on one zero, their energies agreed within 0.13 meV per atom in nine of ten, but about one magnetic run in fifty ended in another state."}, "notes": ["A learned potential took the relaxation's first steps, and DFT finished it. No distortion of lower symmetry was looked for, except any that an order of spins or orbitals brings, so the crystal may be unstable against one.", "The values with spin–orbit coupling rest on a further run, with no atom moved and the spins started along c. All the others leave it out. In our tests on ThN and ThTe, the coupling raised the formation energy by 0.01 eV per atom in our DFT code, but by 0.06 and 0.03 in VASP.", "The hull is built from a list of measured and predicted phases of these elements, in the same method. Most of those were relaxed by a learned potential and then loosely by DFT, which in a few left the potential's cell as it was.", "In our tests the cohesive energies of 22 transition metals missed by 0.4 eV per atom on average, and a compound carries its elements' errors in proportion.", "In our tests the cohesive energies of Th to Cm missed by up to 1 eV per atom.", "A label such as Cl1 counts that element's sites, in the structure's order.", "The formation energy is relative to bcc Na, fcc Ag, fcc Th and Cl₂ molecules.", "Our list of phases has no other structure of this formula, so none was compared.", "Thorium has no stable isotope, so this crystal is radioactive.", "Its gap is called direct or indirect in the zone of the magnetic cell, which is twice as large as the crystal's primitive cell and folds its bands.", "r²SCAN+rVV10 can choose the wrong magnetic order, or give one to a crystal that really has none."], "caution": "Some of these results are doubtful; see the notes after them.", "structure": {"cell": {"a": 6.144, "b": 7.857, "c": 6.584, "beta": 94.36}, "sites": [["Na", "1a", 0, 0, 0], ["Ag", "2l", 0.5, 0.2321, 0.5], ["Th", "1b", 0, 0.5, 0], ["Cl", "2m", 0.2516, 0, 0.3588], ["Cl", "2n", 0.2714, 0.5, 0.3551], ["Cl", "4o", 0.2424, 0.2572, 0.8484]], "relaxed_in": "r²SCAN+rVV10", "before_relaxation": {"source": "a calculated one from the Alexandria database", "space_group": "P2/m", "cell": {"a": 6.451, "b": 8.01, "c": 6.825, "beta": 96.54}, "sites": [["Na", "1a", 0, 0, 0], ["Ag", "2l", 0.5, 0.2371, 0.5], ["Th", "1b", 0, 0.5, 0], ["Cl", "2m", 0.2729, 0, 0.3515], ["Cl", "2n", 0.2877, 0.5, 0.3408], ["Cl", "4o", 0.2189, 0.2629, 0.8444]]}}, "values": {"formation_energy_eV_per_atom": -1.63, "energy_above_hull_meV_per_atom": 73, "cohesive_energy_eV_per_atom": 3.66, "band_gap_eV": 0.12, "gap_is_direct": false, "least_direct_gap_eV": 0.23, "density_g_per_cm3": 3.95, "volume_Å3_per_atom": 26.41, "magnetic_order": "antiferromagnetic", "kind_of_order_is_decided_in_this_method": false, "net_moment_μB_per_formula_unit": 0.0, "formation_energy_with_spin_orbit_eV_per_atom": -1.629, "band_gap_with_spin_orbit_eV": 0.12, "dimensions_of_bonding": 3, "is_polar": false, "nearest_neighbours_Å": {"Ag–Cl": 2.51, "Th–Cl": 2.66, "Na–Cl": 2.72}, "neighbours": {"Na": "6 Cl (2 at 2.72 and 4 at 2.74 Å) [NaCl₆ octahedron, angles 85 to 95°]", "Ag": "6 Cl (2 at 2.51, 2 at 2.67 and 2 at 2.89 Å) [AgCl₆ octahedron, uneven bonds, angles 76 to 99°]", "Th": "6 Cl (4 at 2.66 and 2 at 2.77 Å) [ThCl₆ octahedron]", "Cl1": "2 Ag at 2.51 Å and 1 Na at 2.72 Å", "Cl2": "2 Ag at 2.67 Å and 1 Th at 2.77 Å", "Cl3": "1 Th at 2.66 Å, 1 Na at 2.74 Å and 1 Ag at 2.89 Å"}, "shortest_distances_of_other_pairs_Å": {"Ag–Ag": 3.65, "Na–Th": 3.93}, "lowest_mixture_of_other_formulas": [{"formula": "ThCl4", "space_group": "I4_1/a", "share_of_atoms": 0.417, "formation_energy_eV_per_atom": -2.589, "structure_is_from": "the Materials Project"}, {"formula": "Ag3Cl5", "space_group": "C2/m", "share_of_atoms": 0.222, "formation_energy_eV_per_atom": -0.621, "structure_is_by_analogy": true}, {"formula": "Ag3Cl4", "space_group": "P-1", "share_of_atoms": 0.194, "formation_energy_eV_per_atom": -0.66, "structure_is_by_analogy": true}, {"formula": "NaCl", "space_group": "Fm-3m", "share_of_atoms": 0.167, "formation_energy_eV_per_atom": -2.147, "structure_is_from": "the Materials Project"}], "energy_above_that_mixture_meV_per_atom": 73}, "notes_on_the_results": {"notes": ["Through its 6 Cl, Na shares edges with 2 Th, and corners with 8 Ag. Through its 6 Cl, Ag shares edges with 2 Ag, and corners with 4 Na and 4 Th. Through its 6 Cl, Th shares edges with 2 Na, and corners with 8 Ag.", "The magnetic order is undecided, since the lowest states are too close to rank with confidence.", "Spin–orbit coupling changes the gap by at most a third, and on average narrows the direct gaps by under a third of the least one, so the bands are taken not to be inverted by it.", "In r²SCAN+rVV10, a gap as narrow as this crystal's is often half the real one, or less."]}, "run_times": {"relaxation_and_ground_state": ["The learned potential PET-MAD, first guess at the structure, which DFT may not use (12 atoms): 14 s on 4 vCPUs (Intel Xeon).", "Our DFT code, r²SCAN+rVV10 single point, 2 runs (12 atoms): 9 s (60 k-points, light settings) and 18 s (36 k-points, spin-polarised) on 4 vCPUs (Intel Xeon).", "Our DFT code, r²SCAN+rVV10 single point, 26 runs (spin-polarised): from 4 s (12 atoms, 60 k-points, light settings) to 62 s (24 atoms, 36 k-points, light settings) on 16 vCPUs, summing to 8.5 min.", "Our DFT code, r²SCAN+rVV10 relaxation (12 atoms, 120 k-points, spin-polarised, 7 steps): 35 s on 16 vCPUs (Intel Xeon).", "Our DFT code, r²SCAN+rVV10 single point with band energies, 3 runs (24 atoms, spin-polarised): from 28 s (24 k-points, bands at 11 k-points) to 86 s (144 k-points, bands at 64 k-points) on 16 vCPUs (Intel Xeon), summing to 2.8 min.", "Our DFT code, r²SCAN+rVV10+SOC single point with band energies, 2 runs (24 atoms, 24 k-points): 45 s (bands at 11 k-points) and 66 s (with a search for the band edges over many further k-points) on 16 vCPUs (Intel Xeon).", "Together these used 3.7 vCPU-hours."]}}